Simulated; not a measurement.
{"formula": "AgIn2Ga", "space_group": "P4/mmm", "property": "relaxed structure and formation energy", "method": {"name": "r²SCAN", "program": "dft", "known_error": "On alloys and other crystals with few anions or none in our tests, it missed measured formation enthalpies by 0.05 eV per atom and volumes by 1.5% on average. Its competing phases and elements may have used any of our builds. Put on one zero, their energies agreed within 0.13 meV per atom in nine of ten, but about one magnetic run in fifty ended in another state."}, "notes": ["A learned potential took the relaxation's first steps, and DFT finished it. No distortion of lower symmetry was looked for, except any that an order of spins or orbitals brings, so the crystal may be unstable against one.", "The hull is built from a list of measured and predicted phases of these elements, in the same method. Most of those were relaxed by a learned potential and then loosely by DFT, which in a few left the potential's cell as it was.", "In our tests the cohesive energies of 22 transition metals missed by 0.4 eV per atom on average, and a compound carries its elements' errors in proportion.", "The states at the Fermi level are averaged over about 0.1 eV.", "The formation energy is relative to fcc Ag, tetragonal In and α-Ga.", "Our list of phases has no other structure of this formula, so none was compared."], "values": {"formation_energy_eV_per_atom": 0.056, "energy_above_hull_meV_per_atom": 105, "cohesive_energy_eV_per_atom": 2.57, "band_gap_eV": 0.0, "states_at_fermi_level_per_eV_per_atom": 0.34, "unenhanced_sommerfeld_coefficient_mJ_per_K2_per_mol_of_atoms": 0.81, "density_g_per_cm3": 7.98, "volume_Å3_per_atom": 21.18, "magnetic_order": "none", "dimensions_of_bonding": 3, "is_polar": false, "nearest_neighbours_Å": {"Ag–In": 3.02, "In–Ga": 3.14}, "neighbours": {"Ag": "8 In at 3.02 Å and 4 Ag at 3.15 Å [cuboctahedron]", "In": "4 Ag at 3.02 Å, 4 Ga at 3.14 Å and 4 In at 3.15 Å [cuboctahedron]", "Ga": "8 In at 3.14 Å and 4 Ga at 3.15 Å [cuboctahedron]"}, "lowest_mixture_of_other_formulas": [{"formula": "AgIn2", "space_group": "Fm-3m", "share_of_atoms": 0.75, "formation_energy_eV_per_atom": -0.066, "structure_is_by_analogy": true}, {"formula": "Ga", "share_of_atoms": 0.25}], "energy_above_that_mixture_meV_per_atom": 105}, "structure": {"cell": {"a": 3.154, "c": 8.515}, "sites": [["Ag", "1a", 0, 0, 0], ["In", "2h", 0.5, 0.5, 0.2396], ["Ga", "1b", 0, 0, 0.5]], "relaxed_in": "r²SCAN", "before_relaxation": {"source": "a calculated one from the Alexandria database", "space_group": "P4/mmm", "cell": {"a": 3.201, "c": 8.607}, "sites": [["Ag", "1a", 0, 0, 0], ["In", "2h", 0.5, 0.5, 0.2357], ["Ga", "1b", 0, 0, 0.5]]}}, "notes_on_the_results": {"notes": ["The AgIn₂ in the mixture lies 19 meV per atom below a measured form, which is in space group I4/mcm (COD 1509415).", "No lower state came from starting with parallel or opposed spins."]}, "run_times": {"relaxation_and_ground_state": ["The learned potential PET-MAD, first guess at the structure, which DFT may not use (4 atoms): 16 s on 4 vCPUs (AMD EPYC).", "r²SCAN single point, 10 runs: from 7 s (4 atoms, 512 k-points, light settings) to 30 s (8 atoms, 256 k-points, spin-polarised, light settings) on 4 vCPUs (Intel Xeon), summing to 2.1 min.", "r²SCAN relaxation (4 atoms, 432 k-points, 8 steps): 21 s on 4 vCPUs (Intel Xeon).", "r²SCAN relaxation (4 atoms, 2,420 k-points, 7 steps): 16 s on 16 vCPUs (Intel Xeon).", "r²SCAN single point with band energies (4 atoms, 486 k-points, bands at 247 k-points): 17 s on 4 vCPUs (Intel Xeon).", "Together these used 16 vCPU-minutes."]}}